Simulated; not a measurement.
{"formula": "Sr8Mn2FeN8", "space_group": "C2/m", "property": "relaxed structure and formation energy", "method": {"name": "r²SCAN", "program": "dft", "known_error": "On magnetic metals in our tests, it missed measured formation enthalpies by 0.08 eV per atom and volumes by 2% on average. Its competing phases and elements may have used any of our builds. Put on one zero, their energies agreed within 0.13 meV per atom in nine of ten, but about one magnetic run in fifty ended in another state."}, "notes": ["A learned potential took the relaxation's first steps, and DFT finished it. No distortion of lower symmetry was looked for, except any that an order of spins or orbitals brings, so the crystal may be unstable against one.", "The hull is built from a list of measured and predicted phases of these elements, in the same method. Most of those were relaxed by a learned potential and then loosely by DFT, which in a few left the potential's cell as it was.", "In our tests the cohesive energies of 22 transition metals missed by 0.4 eV per atom on average, and a compound carries its elements' errors in proportion.", "The states at the Fermi level are averaged over about 0.1 eV.", "A label such as Sr1 counts that element's sites, in the structure's order.", "Our list of phases has no other structure of this formula, so none was compared.", "r²SCAN can give a metal moments that are too large, or that the real one lacks, and can choose the wrong order."], "caution": "Some of these results are doubtful; see the notes after them.", "structure": {"cell": {"a": 18.745, "b": 5.308, "c": 7.527, "beta": 106.21}, "sites": [["Sr", "4i", 0.0964, 0, 0.4667], ["Sr", "4i", 0.1667, 0, 0.9667], ["Sr", "4i", 0.3008, 0, 0.6929], ["Sr", "4i", 0.472, 0, 0.2446], ["Mn", "4i", 0.3122, 0, 0.2929], ["Fe", "2a", 0, 0, 0], ["N", "4i", 0.0251, 0, 0.7825], ["N", "4i", 0.2247, 0, 0.3289], ["N", "4i", 0.3225, 0, 0.075], ["N", "4i", 0.3923, 0, 0.4864]], "relaxed_in": "r²SCAN", "before_relaxation": {"source": "a calculated one from the Materials Project", "space_group": "C2/m", "cell": {"a": 18.87, "b": 5.337, "c": 7.565, "beta": 106.18}, "sites": [["Sr", "4i", 0.0962, 0, 0.4657], ["Sr", "4i", 0.1671, 0, 0.9666], ["Sr", "4i", 0.3007, 0, 0.6935], ["Sr", "4i", 0.4709, 0, 0.2414], ["Mn", "4i", 0.3122, 0, 0.2937], ["Fe", "2a", 0, 0, 0], ["N", "4i", 0.0254, 0, 0.7825], ["N", "4i", 0.2243, 0, 0.328], ["N", "4i", 0.3222, 0, 0.0736], ["N", "4i", 0.3922, 0, 0.485]]}}, "values": {"formation_energy_eV_per_atom": -0.849, "energy_above_hull_meV_per_atom": 0, "cohesive_energy_eV_per_atom": 4.21, "band_gap_eV": 0.0, "states_at_fermi_level_per_eV_per_atom": 0.21, "unenhanced_sommerfeld_coefficient_mJ_per_K2_per_mol_of_atoms": 0.5, "density_g_per_cm3": 4.52, "volume_Å3_per_atom": 18.93, "magnetic_order": "ferrimagnetic", "kind_of_order_is_decided_in_this_method": false, "net_moment_μB_per_formula_unit": 0.0, "dimensions_of_bonding": 3, "is_polar": false, "nearest_neighbours_Å": {"Mn–N": 1.7, "Fe–N": 1.83, "Sr–N": 2.51}, "neighbours": {"Sr1": "5 N at 2.51 to 3.03 Å [SrN₅ square pyramid]", "Sr2, Sr3 and Sr4": "5 N at 2.62 to 2.80 Å", "Mn": "3 N (1 at 1.70, 1 at 1.74 and 1 at 1.78 Å) [MnN₃ trigonal plane]", "Fe": "2 N at 1.83 Å (180° apart)", "N1": "1 Fe at 1.83 Å and 5 Sr (4 at 2.51 to 2.66 and 1 at 3.03 Å)", "N2, N3 and N4": "1 Mn at 1.70 to 1.78 Å and 5 Sr at 2.62 to 2.87 Å"}, "shortest_distances_of_other_pairs_Å": {"Sr–Mn": 3.08, "Sr–Fe": 3.2, "Sr–Sr": 3.62}, "lowest_mixture_of_other_formulas": [{"formula": "Sr3MnN3", "space_group": "P6_3/m", "share_of_atoms": 0.737, "formation_energy_eV_per_atom": -0.883, "structure_is_from": "the Materials Project"}, {"formula": "Sr3FeN3", "space_group": "P6_3/m", "share_of_atoms": 0.246, "formation_energy_eV_per_atom": -0.805, "structure_is_from": "the Materials Project"}, {"formula": "Fe", "share_of_atoms": 0.018}], "energy_above_that_mixture_meV_per_atom": -1}, "notes_on_the_results": {"notes": ["Through its 5 N, each Sr shares edges with 6 to 7 Sr and 0 to 1 Mn, and corners with 6 to 8 Sr (Sr–N–Sr 79 to 174°) and 1 to 3 Mn. Through its 3 N, Mn shares edges with 3 Sr, and corners with 9 Sr. That count leaves out Fe.", "The formation energy is relative to fcc Sr (ferromagnetic in r²SCAN, unlike the real metal; the moments lower that metal by about 8 meV per Sr atom), antiferromagnetic δ-Mn (lower in r²SCAN than its usual form), ferromagnetic bcc Fe and N₂ molecules.", "The relaxed crystal is itself among the listed phases, one from the Materials Project, and the Materials Project or the COD lists a sample in its space group.", "The magnetic order is undecided, since the lowest states are too close to rank with confidence.", "Without a U, r²SCAN may turn an insulating nitride with moments into a metal: in our tests HSE06 opened a gap of over 0.3 eV in 12 of 40 such metals."]}, "run_times": {"relaxation_and_ground_state": ["r²SCAN single point (19 atoms, 36 k-points, spin-polarised): 22 s on 4 vCPUs (AMD EPYC).", "r²SCAN single point, 29 runs: from 12 s (19 atoms, 144 k-points, light settings) to 69 s (38 atoms, 72 k-points, spin-polarised, light settings) on 16 vCPUs (AMD EPYC), summing to 16 min.", "r²SCAN relaxation, 2 runs (spin-polarised, 6 steps): 31 s (19 atoms, 135 k-points) and 49 s (38 atoms, 60 k-points) on 16 vCPUs (AMD EPYC).", "r²SCAN single point with band energies, 2 runs (19 atoms, 288 k-points, spin-polarised): 37 s (bands at 22 k-points) and 55 s (bands at 193 k-points) on 16 vCPUs (AMD EPYC).", "Together these used 4.9 vCPU-hours."]}}